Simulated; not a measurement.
{"formula": "Mn4Al11", "space_group": "P-1", "property": "dilute substitutional solute", "of": {"solute": "Sr"}, "method": {"name": "r²SCAN supercell, relaxed in a fixed cell and corrected for its strain", "program": "dft", "known_error": "In pure non-magnetic metals, plain r²SCAN missed 22 measured heats of solution by 0.13 eV on average and up to 0.5, 32 changes of volume by 0.6 Å³ and up to 3.8, with transition metals' the worst, and 18 bindings with a vacancy by 0.07 eV and up to 0.2, and all three heats at saturation were 0.3 to 0.7 eV too high; no compound was checked; no magnet was checked in this functional."}, "notes": ["An element's sites are numbered in the order in which the structure lists them.", "The remaining notes are on the crystal's structure and ground state.", "r²SCAN can give a metal moments that are too large, or that the real one lacks, and can choose the wrong order."], "values": {"heat_of_solution_from_its_element_eV": null, "heat_of_solution_at_saturation_eV": null, "change_of_volume_Å3_per_solute_atom": null}, "structure": {"cell": {"a": 5.006, "b": 5.099, "c": 8.804, "alpha": 74.72, "beta": 87.98, "gamma": 79.9}, "sites": [["Mn", "2i", 0.3235, 0.8635, 0.5969], ["Mn", "2i", 0.3373, 0.6107, 0.1287], ["Al", "1a", 0, 0, 0], ["Al", "2i", 0.0659, 0.8441, 0.318], ["Al", "2i", 0.154, 0.5411, 0.8735], ["Al", "2i", 0.1602, 0.3003, 0.3778], ["Al", "2i", 0.4142, 0.3419, 0.6313], ["Al", "2i", 0.4763, 0.1054, 0.1274]], "relaxed_in": "r²SCAN", "starting_structure": "a measured one from the Crystallography Open Database"}, "ground_state": {"method": "r²SCAN", "program": "dft", "energy_above_hull_meV_per_atom": 9, "magnetic_order": "ferrimagnetic"}, "notes_on_the_results": {"notes": ["One atom of Sr took the place of one of Al or Mn in a ferrimagnetic supercell of 60 atoms that repeats every 10.2 Å, and the atoms were relaxed in the fixed cell. Each of eight unlike sites was calculated.", "With the Sr on Al2, a check fails. One Mn lies 6.4 Å away, about as far as the supercell reaches, yet its bond to one Al, which is 5.0 Å from the defect, goes from 2.85 to 3.10 Å. So the distortion may be that of the defect and its copies together, and a lone one's may differ. So the numbers below are only as calculated, and none counts as a value.", "Its heat of solution on Al1 is 2.70 eV, counted from fcc Sr (space group Fm-3m, ferromagnetic in r²SCAN, unlike the real metal; the moments lower that metal by about 8 meV per Sr atom). That is for the growth of the host that favours the solute most, with a chemical potential, counted from the element at 0 K, of −0.10 eV for Al, in equilibrium with solid Mn₃Al₅ from Alexandria and solid Mn₃Al₁₀ from the Materials Project. The heat would be 3.23 eV on Al6, 3.35 eV on Al2, 3.54 eV on Al3, 3.65 eV on Al4, 3.71 eV on Mn1, 4.09 eV on Al5 and 4.35 eV on Mn2, in the growth that favours each. At saturation the heat on Al1 is 3.59 eV, with chemical potentials, counted from the elements at 0 K, of −0.89 eV for Sr and −0.10 eV for Al, in equilibrium with solid Mn₃Al₅ from Alexandria, solid Mn₃Al₁₀ from the Materials Project and solid SrAl₄ from the Materials Project. That heat depends on how stable solid Mn₃Al₅ really is, for which only a predicted structure was used. The higher the heat at saturation, the less dissolves.", "With the Sr on Al1, relaxing moves the nearest atoms: 2 Mn by 0.26 Å outwards; 8 Al by 0.18 to 0.31 Å outwards. The Sr stays on the site, and as nearest neighbours has 2 Mn at 2.68 Å and 10 Al at 3.03 to 3.08 Å. By the cell's stress and the host's bulk modulus, each atom of Sr would swell the crystal by 31.4 Å³, or 221% of a mean atom's volume. For the fixed cell's strain, 0.22 eV has been taken off its energy there. For a large misfit, larger cells changed the heats by up to 0.2 eV in our three tests, and may change them by more. One Al lies 5.9 Å away, about as far as the supercell reaches, yet its bond to one Al, which is 4.2 Å from the defect, goes from 2.83 to 2.95 Å. So the distortion may be that of the defect and its copies together, and a lone one's may differ. The Sr has next to no moment. It changes the crystal's net moment by −3.14 μB.", "On Al6 the Sr would change the volume by +28.6 Å³, and has 4 Mn at 2.62 to 2.89 Å and 8 Al at 2.85 to 3.10 Å. On Al3 it would change the volume by +29.3 Å³, and has 4 Mn at 2.62 to 2.97 Å and 8 Al at 2.80 to 3.13 Å. On Al4 it would change the volume by +31.4 Å³, and has 4 Mn at 2.76 to 2.90 Å and 9 Al at 2.77 to 3.27 Å.", "With the Sr on Mn1, a check fails. One Al lies 6.3 Å away, about as far as the supercell reaches, yet its bond to one Al, which is 4.1 Å from the defect, goes from 2.95 to 3.21 Å. So the distortion may be that of the defect and its copies together, and a lone one's may differ. With the Sr on Mn2, a check fails. Of the 17 atoms over 5.0 Å away, it moves 1 by more than the 0.5 Å that is allowed. The largest such move is Al's 0.75 Å, so the supercell may be too small for it, or the crystal unstable. That bears only on a much dearer site's figure.", "No site between the atoms was calculated. Each cell was relaxed again after the Sr had been pushed 0.3 Å off its place, so that no symmetry could hold it. That gained no more than 0.02 eV. A lower form may still have been missed. Zero-point motion and the entropy of vibrations are left out."]}, "run_times": {"this_property": ["Choice of a supercell: 2 s on 16 vCPUs (AMD EPYC).", "r²SCAN single point (15 atoms, 720 k-points, spin-polarised): 2.0 min on 16 vCPUs (Intel Xeon Platinum 8488C).", "r²SCAN single point, 10 runs (spin-polarised): from 63 s (15 atoms, 720 k-points) to 8.2 min (60 atoms, 180 k-points) on 16 vCPUs (AMD EPYC), summing to 56 min.", "r²SCAN relaxation in a fixed cell, 24 runs (60 atoms, 3×3×3 k-mesh, spin-polarised): from 49 s (5 steps) to 3.3 min (12 steps) on 16 vCPUs (AMD EPYC), summing to 46 min.", "Together these used 28 vCPU-hours.", "Its runs, timed or not, include those on the perfect crystal, but not any shared ones behind its elements' energies and its competing phases."]}}